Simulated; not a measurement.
{"formula": "V2MoAu", "space_group": "P4/nmm", "property": "magnetic ground state among collinear orders", "method": {"name": "r²SCAN", "program": "dft", "known_error": "On metals of V to Ni other than oxides and halides in our tests, it told rightly whether a magnet has a net moment or is an antiferromagnet in 82 of 96, made strong magnets' net moments 14% too large on average, and gave moments to 13 of 22 that have no magnetic order. Its competing phases and elements may have used any of our builds. Put on one zero, their energies agreed within 0.13 meV per atom in nine of ten, but about one magnetic run in fifty ended in another state."}, "notes": ["The moments are spins alone, and a site's is that within a sphere whose radius is about 0.4 of its atom's shortest bond.", "A label such as V1 counts that element's sites, in the structure's order.", "The values with spin–orbit coupling rest on a further run, with no atom moved and the spins started along c. All the others leave it out.", "Plain r²SCAN's moments in the antiferromagnetic metals that we tested were about right where the measured ones are large, but 1 to 2 μB too high where those are about 2 μB or less. Plain r²SCAN also gives moments, small or large, to many metals that have no magnetic order."], "caution": "Some of these results are doubtful; see the notes after them.", "structure": {"origin_choice": 2, "cell": {"a": 3.096, "c": 12.459}, "sites": [["V", "2c", 0.25, 0.25, 0.0625], ["V", "2c", 0.25, 0.25, 0.2954], ["Mo", "2c", 0.25, 0.25, 0.8191], ["Au", "2c", 0.25, 0.25, 0.5765]], "relaxed_in": "r²SCAN", "starting_structure": "a calculated one from the Alexandria database"}, "values": {"magnetic_order": "antiferromagnetic", "kind_of_order_is_decided_in_this_method": true, "net_moment_μB_per_formula_unit": 0.0, "site_moments_μB": {"V1": [0.31, -0.31], "V2": [0.82, -0.82], "Mo": [0.11, -0.11]}, "with_spin_orbit": {"sizes_of_spin_moments_μB": {"V": {"from": 0.31, "to": 0.8}}}, "without_it_on_the_same_k_points": {"sizes_of_spin_moments_μB": {"V": {"from": 0.33, "to": 0.85}}}, "list_of_orders": [{"order": "the ground state's order (spins opposed in all of the V1–V1 pairs at 2.68 Å, all of the V1–V2 pairs at 2.90 Å and all of the V2–V2 pairs at 5.51 Å)", "energy_meV_per_magnetic_atom": -7.4}, {"order": "spins opposed in all of the V1–V1 pairs at 2.68 Å, all of the V1–V2 pairs at 2.90 Å and none of the V2–V2 pairs at 5.51 Å (0.3 to 0.6 μB on V)", "energy_meV_per_magnetic_atom": -4.7}, {"order": "spins opposed in none of the V1–V1 pairs at 2.68 Å, all of the V1–V2 pairs at 2.90 Å and all of the V2–V2 pairs at 5.51 Å (0.2 to 0.7 μB on V)", "energy_meV_per_magnetic_atom": -0.9}, {"order": "parallel spins (0.5 μB on only half of the V)", "energy_meV_per_magnetic_atom": 0}]}, "ground_state": {"method": "r²SCAN", "program": "dft", "energy_above_hull_meV_per_atom": 44}, "notes_on_the_results": {"notes": ["By their coarse meshes of k-points, the list's energies can be several meV off.", "Spins are parallel out to 4.38 Å, and opposed in all of the V2–V2 pairs at 5.55 Å and in none at 6.19 Å. That leaves out the V atoms with smaller moments. The spins form alternating (001) layers, 5.1 to 7.4 Å apart.", "This is the lowest state found from 14 collinear starts. The list's distances and energies, per magnetic atom, are from rougher runs with fewer k-points, on the structure relaxed from parallel spins. With the two compared states relaxed and with the full k-points, this state lies 7.5 meV per magnetic atom below parallel spins. The list leaves out the state without moments, which lies at +7.4. The atoms that count as magnetic here are half of the V."]}}